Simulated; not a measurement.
{"property": "adsorption energy", "adsorbate": "EtNH2", "adsorbate_name": "ethylamine", "adsorbate_formula": "C2H7N", "surface": "bare cubic TaN(100), distorted", "series": ["Adsorption of ammonia and the primary amines, RNH2, on bare cubic TaN(100), distorted, changing the group R", "Adsorption of ethyl compounds, EtX, on bare cubic TaN(100), distorted, changing the head group X"], "definition": "The energy of the slab with one adsorbate, less those of the relaxed clean slab and the free adsorbate, so that a negative one means binding. It has no zero-point, thermal or spin–orbit term.", "method": "Plane-wave PAW DFT, with a dipole correction and Gaussian smearing of 0.2 eV, extrapolated to none. r²SCAN+rVV10 relaxed the slabs at a cutoff of 570 eV with a Γ-centred 3×3 mesh. rev-vdW-DF2 and vdW-DF2 each relaxed the lowest structure and its references again, with no search of its own (so a looser form may be lower in it) and with the slab scaled to its own lattice, at 510 eV (570 for vdW-DF2). The free adsorbate is in a box, at Γ with 0.01 eV of smearing, relaxed from a conformer that the learned potential OrbMol chose. The DFT code's cutoffs are the middle of a smooth edge, and its single points have its search for lower electronic states. The slab's runs have no spin.", "slab": "The slab was cut from the bulk crystal, with 3 atomic layers. The lowest is held at the bulk's places. The best arrangements from annealing with the learned potential PET-MAD-S were at most 0.01 eV lower in DFT. Its cell has 48 Ta and 48 N, and one adsorbate on one side, which is 0.65 per nm².", "search": "The learned potential PET-MAD with D3 and another learned potential proposed poses from 240 starts and 48 further moves. DFT took a few steps in 10 trials, and went on to relax 4. The search was for the whole molecule, and didn't look for its reactions, whose products may lie much lower. Starts were put in contact, so a barrier may lie between the gas and a structure here.", "known_errors": "Against 5 measured energies of small molecules on RuO₂, IrO₂ and TiN, r²SCAN+rVV10 failed our check. It missed them by 0.47 eV on average (41% of their mean), mostly binding too strongly. The other methods' errors in the energies were 31% in rev-vdW-DF2, 17% in vdW-DF2 and 36% in RPBE. Against the RPA on its own structures, on Cu, Ru, Mo and TiN, r²SCAN+rVV10 bound molecules more strongly by 0.42 eV on average (44%, in 38 cases), and atoms and radicals by 0.45 eV (12%, in 17). rev-vdW-DF2 did so by 21% and 13%. In 70 random cases, two searches that were at least as thorough as this one differed by over 0.05 eV in five (by up to 1.2 eV, or about 50%), and in a sixth only one of them found a minimum with the molecule whole. So a lower structure is missed in a few per cent or more. In 25 cases, 1.3 to 2 times the area moved the energy by 0.02 eV on average (1%), and 0.19 at most. On ten metallic faces two more held layers moved CO's and O's energies by 0.06 eV on average (2%), and by 0.13 at most. ", "notes": ["Real cubic TaN has vacancies. This perfect, thin slab distorts, which lifts one top N in four and lowers the energy by about 0.17 eV for each top Ta. That pattern is this cell's, not a measured one, and an adsorbate can change it.", "The energies here count from a higher, metastable form."], "adsorption_energy_eV": {"r²SCAN+rVV10": -1.63, "rev-vdW-DF2": -1.52, "vdW-DF2": -1.35}, "agreement": "The 3 functionals agree on the sign. They span 0.28 eV, or 17% of r²SCAN+rVV10's value.", "log10_of_the_desorption_rate_per_s": {"about": "Only an estimate, which takes the binding energy for the barrier. Its prefactor of 1e16 per second is assumed, and could be off by two or three powers of ten. Each 0.1 eV of error in the energy is about another, and r²SCAN+rVV10 mostly binds too strongly, so the true rate is probably higher, and may lie outside the range. A reaction may come first.", "150 °C": {"r²SCAN+rVV10": -3, "range_over_the_functionals": [-3, 0]}, "300 °C": {"r²SCAN+rVV10": 2, "range_over_the_functionals": [2, 4]}}, "in_r²SCAN+rVV10": {"geometry": {"about": "A bond here is a distance within 0.4 Å of the sum of two covalent radii, or 0.3 Å with H.", "binding": "Its N is bonded to 1 Ta of the surface.", "bonds_to_the_surface": {"adsorbate N (which had bonds to 1 C and 2 H) to surface Ta (which had 5 N among its neighbours)": {"ang": [2.28], "bond_index_ICOBI": [0.42]}}, "height_of_its_lowest_N_over_the_outermost_N_ang": 1.65, "its_most_changed_bonds_free_and_adsorbed_ang": {"C–N": [[1.464, 1.48]]}, "angles_free_and_adsorbed_deg": {"at its bonded N": [[106.4, 109.8, 110.5], [105.6, 109.5, 109.9]]}, "largest_move_in_the_slab_but_for_H_ang": {"Ta": 0.1}, "shortest_distance_to_its_periodic_images_ang": 10.02}, "parts_of_the_energy_eV": {"straining_the_slab": 0.11, "straining_the_adsorbate": 0.02, "joining_the_two_in_those_shapes": -1.76}, "rVV10's_term_within_the_whole_eV": -0.32, "bader_charges_e": {"net_on_the_adsorbate's_atoms": 0.05, "at_its_closest_bonds_before_and_after": {"adsorbate N (which had bonds to 1 C and 2 H)": [-1.04, -1.12], "surface Ta (which had 5 N among its neighbours)": [1.81, 1.94]}}, "dipole_of_the_free_adsorbate_debye": 1.26, "work_function_clean_and_covered_eV": [3.35, 2.82], "d_band_centre_of_the_clean_site_from_the_fermi_level_eV": {"Ta": 0.54}, "other_relaxed_structures": [{"binding": "Its N is bonded to 1 Ta of the surface.", "closest_bonds": ["adsorbate N (which had bonds to 1 C and 2 H) to surface Ta (which had 5 N among its neighbours), 2.28 Å"], "energy_from_the_same_zero_eV": -1.6}], "structure": {"about": "In Å, from the slab's nearest atom, with z along the outward normal.", "cell_ang": [[12.409, 0.0, 0.0], [0.0, 12.409, 0.0], [0.0, 0.0, 26.0]], "adsorbate": ["C -0.36 -1.01 4.55", "C -0.26 -1.26 3.06", "N -0.18 -0.01 2.27", "H -1.25 -0.43 4.80", "H -0.42 -1.96 5.09", "H 0.51 -0.47 4.92", "H 0.63 -1.85 2.81", "H -1.13 -1.81 2.69", "H 0.62 0.54 2.58", "H -1.00 0.57 2.47"], "nearest_atoms_of_the_slab": ["Ta 0.00 0.00 0.00", "N 1.47 1.56 0.55", "N -1.61 -1.59 0.09", "N -1.66 1.55 0.09", "N 1.54 -1.58 0.26", "Ta 0.06 -3.22 -0.06", "Ta -3.31 -0.08 -0.06", "Ta 2.92 0.10 -0.03", "N 1.46 -4.67 0.67", "Ta 0.05 3.04 -0.06", "Ta -3.29 -3.04 -0.06"]}}, "as_the_other_functionals_relaxed_it": {"rev-vdW-DF2": {"lattice_longer_by_percent": 0.4, "bond_from_its_N_to_Ta_ang": 2.29}, "vdW-DF2": {"lattice_longer_by_percent": 2.9, "bond_from_its_N_to_Ta_ang": 2.35, "note": "Relaxed again without the adsorbate, its slab ended 0.05 eV below its first form in this functional, and its energies count from that lower one."}}, "orbital_levels_from_the_vacuum_eV": {"about": "An empty level within 1.2 eV of the vacuum is left out.", "r²SCAN+rVV10": {"free_adsorbate": {"highest_filled": -5.68}}}, "runs_below": "They are those on the slab with its adsorbate, and any that ran out of memory. The references' had like inputs, and are left out with their warnings. The first steps were stopped after six on purpose, which the DFT code can call a failure.", "run_times": ["run in the DFT code that needed more memory, 14 runs: 126 to 784 s each on 8 vCPUs (AMD EPYC, Intel Xeon).", "relaxations with a learned potential, and not DFT (106 atoms): 44 s on one shared H100.", "search for poses with the learned potential PET-MAD-S 1.6.0 and D3 (106 atoms): 623 s on 16 vCPUs (Intel Xeon).", "r²SCAN+rVV10 first steps from several poses in the DFT code, 3 runs (106 atoms): 901 to 3,339 s each on 16 vCPUs (AMD EPYC, Intel Xeon).", "r²SCAN+rVV10 relaxation, 4 runs (106 atoms): 1,512 to 6,151 s each on 16 vCPUs (AMD EPYC, Intel Xeon).", "r²SCAN+rVV10 single point, 3 runs (106 atoms): 495 to 1,155 s each on 16 vCPUs (AMD EPYC, Intel Xeon).", "rev-vdW-DF2 relaxation (106 atoms): 1,205 s on 16 vCPUs (AMD EPYC).", "rev-vdW-DF2 single point (106 atoms): 186 s on 16 vCPUs (AMD EPYC).", "vdW-DF2 relaxation (106 atoms): 1,153 s on 16 vCPUs (Intel Xeon).", "vdW-DF2 single point (106 atoms): 401 s on 16 vCPUs (Intel Xeon)."]}